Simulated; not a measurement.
{"formula": "NdPtSn", "space_group": "P-62m", "property": "Mössbauer parameters", "of": {"nucleus": "119Sn"}, "method": {"name": "r²SCAN", "program": "our DFT code", "known_error": "In our tests its isomer shifts missed 27 measured ones by 0.12 mm/s on average, and its splittings were typically a quarter off, and too large for tin(II)."}, "notes": ["The parameters are for atoms at rest. Velocities are for the γ ray of 23.87 keV. The splitting has the sign of eQVzz, for the excited level's tabulated quadrupole moment Q of −132 mb (Stone, IAEA, INDC(NDS)-0833, 2021).", "The isomer shift is against CaSnO₃ or SnO₂, from the density at the nucleus by a straight line that is fitted to the measured shifts of 27 sites. How well it ranks similar crystals hasn't been tested. Any hyperfine field from the 4f moments of Nd is left out.", "Spin–orbit coupling is left out, which can move the gradients at and beside Pt and Sn. In our tests it moved some heavy elements' by next to nothing, and Bi's in Bi₂Se₃ by over half.", "The remaining notes are on the crystal's structure and ground state.", "Nd is calculated as trivalent, with its 4f electrons held in the core, so their moment and levels are left out. Its PAW file is pslibrary's, regenerated with an added f projector that was set by agreement with VASP.", "The ground state's values with spin–orbit coupling are our DFT code's without it, plus the changes that VASP finds in r²SCAN, since our DFT code can't add it with our PAW files that hold 4f electrons in the core."], "values": {"sites": {"Sn": {"isomer_shift_mm_per_s": 1.73, "quadrupole_splitting_mm_per_s": -0.65, "Vzz_1e21_V_per_m2": 7.71, "asymmetry": 0.29, "Vzz_axis": "at right angles to c"}}}, "structure": {"cell": {"a": 7.605, "c": 4.13}, "sites": [["Nd", "3f", 0.4098, 0, 0], ["Pt", "1a", 0, 0, 0], ["Pt", "2d", "1/3", "2/3", 0.5], ["Sn", "3g", 0.7472, 0, 0.5]], "relaxed_in": "r²SCAN", "starting_structure": "a calculated one from the Materials Project"}, "ground_state": {"method": "r²SCAN", "program": "our DFT code", "energy_above_hull_meV_per_atom": 0, "magnetic_order_without_4f_moments": "none"}, "notes_on_the_results": {"notes": ["By Löwdin's projections, Sn's valence shell holds 1.38 s and 2.93 p electrons, of which the p orbital along the axis of Vzz holds 0.90 electrons, and the two across it 1.02 each on average. These counts move charge from anions to cations, so they compare only between sites with like neighbours, and to about 0.03 electron. In our tests an imbalance of under 0.2 electron followed the gradient poorly. In a few test crystals an s electron was worth about +3.6 mm/s of shift, and a p electron −0.4."]}, "run_times": {"this_property": ["Our DFT code, r²SCAN single point with electric field gradients (9 atoms, 2,420 k-points): 27 s on 16 vCPUs (AMD EPYC).", "Our DFT code, r²SCAN single point with electric field gradients (9 atoms, 1,296 k-points): 54 s on 4 vCPUs (AMD EPYC).", "Our DFT code, r²SCAN single point (9 atoms, 588 k-points): 37 s on 4 vCPUs (AMD EPYC).", "Together these used 13 vCPU-minutes."]}}